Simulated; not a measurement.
{"formula": "Tl3Pb2NbS6", "space_group": "C2/m", "property": "band gap", "method": {"name": "HSE06, without phonons or spin–orbit coupling, but for the values that name the coupling", "program": "dft", "known_error": "In our tests on 150 semiconductors to which it gave 1 to 4 eV, HSE06 missed the measured gap by 0.3 eV on average, and was up to about 1 eV too narrow in ionic ones."}, "notes": ["The change that spin–orbit coupling makes to the gap is from HSE06 made self-consistent with it.", "In our tests on 16 gaps under 4 eV, HSE06 with the coupling was 0.2 eV narrower than measured on average, and it can be 1 eV narrower in an ionic crystal.", "Coordinates of k are in the reciprocal axes of the conventional cell."], "structure": {"cell": {"a": 7.081, "b": 12.083, "c": 7.451, "beta": 107.64}, "sites": [["Tl", "2a", 0, 0, 0], ["Tl", "4g", 0, 0.328, 0], ["Pb", "4h", 0, 0.166, 0.5], ["Nb", "2d", 0, 0.5, 0.5], ["S", "4i", 0.2826, 0, 0.7128], ["S", "8j", 0.2108, 0.3552, 0.6999]], "relaxed_in": "r²SCAN+rVV10", "starting_structure": "a calculated one from the Alexandria database"}, "values": {"band_gap_eV": 1.16, "gap_type": "direct", "valence_top_at": "zone-boundary point k = (0, 0, 0.5)", "conduction_bottom_at": "zone-boundary point k = (0, 0, 0.5)", "least_direct_gap_eV": 1.16, "band_gap_with_spin_orbit_eV": 1.08, "gap_type_with_spin_orbit": "indirect", "least_direct_gap_with_spin_orbit_eV": 1.12}, "ground_state": {"method": "r²SCAN+rVV10", "program": "dft", "energy_above_hull_meV_per_atom": 6, "band_gap_eV": 0.8, "band_gap_with_spin_orbit_eV": 0.72, "magnetic_order": "none"}, "notes_on_the_results": {"notes": ["The coupling changes the ground state's gap by at most a third, and on average narrows its direct gaps by under a third of the least one, so the bands are taken not to be inverted by it."]}, "run_times": {"this_property": ["HSE06 single point with band energies, 3 runs (12 atoms): from 12 s (36 k-points, bands at 3 k-points) to 31 s (63 k-points, bands at 5 k-points) on 16 vCPUs, summing to 62 s.", "HSE06 single point, 3 runs (12 atoms): from 11 s (63 k-points) to 24 s (36 k-points) on 16 vCPUs, summing to 50 s.", "HSE06+SOC single point with band energies (12 atoms, 36 k-points, bands at 2 k-points): 3.4 min on 32 vCPUs (Intel Xeon).", "Together these used 2.3 vCPU-hours."]}}